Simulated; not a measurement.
{"formula": "CaO2", "space_group": "I4/mmm", "property": "large polarons", "method": {"name": "r²SCAN, by Fröhlich's model and Feynman's solution of it, from the band masses, the Born charges and the vibrations at Γ", "program": "dft", "known_error": "In our tests on six simple semiconductors and halides, the electrons' coupling lay within 20% of the value that follows from measurements in five (listed by Devreese, arXiv:cond-mat/0004497) and was half of it in CuCl (whose measured phonon we took from memory), and holes, edges of d or f bands and compounds of Pb, Bi or Po weren't tested."}, "notes": ["Masses are in electron masses, at the polar phonons' energy from each band edge, and α is the Fröhlich coupling. The model leaves out short-range forces, which can trap a carrier whatever its α.", "Here k is in the reciprocal vectors of the cell that is given.", "The remaining notes are on the crystal's structure and ground state.", "A real form can lie above another if it is made at high pressure or temperature. DFT can also misrank two forms, as r²SCAN puts rutile above anatase, and hcp Co above bcc.", "The gap in r²SCAN is typically 20 to 30% too narrow, by our tests."], "caution": "Some of these results are doubtful; see the notes after them.", "values": {"electron_frohlich_coupling": null, "electron_polaron_binding_meV": null, "electron_polaron_mass_m_e": null, "hole_frohlich_coupling": null, "hole_polaron_binding_meV": null, "hole_polaron_mass_m_e": null, "mean_longitudinal_polar_phonon_meV": null}, "structure": {"cell": {"a": 3.268, "c": 6.734}, "sites": [["Ca", "2a", 0, 0, 0], ["O", "4e", 0, 0, 0.389]], "relaxed_in": "r²SCAN", "starting_structure": "a calculated one from the Materials Project"}, "ground_state": {"method": "r²SCAN", "program": "dft", "energy_above_hull_meV_per_atom": 80, "magnetic_order": "none"}, "notes_on_the_results": {"notes": ["A vibration at Γ is imaginary, at 65i cm⁻¹, so the crystal would distort. That vibration's kinetic energy is 100% O.", "ε∞ is 3.20. What follows is for the undistorted crystal, and leaves out any vibration that stays imaginary with the long wave's own field. By the others, 1/ε∞ − 1/ε₀, as a mean over directions, is 0.247. The longitudinal polar modes that screen most lie between 48 and 61 meV. Of all this, only ε∞ counts as a value.", "Electrons, at a point near k = (0, 0, 0.67): the conductivity mass is 1.3, and α uses ⟨√m⟩² = 1.7. Summed over the polar modes, α is 5.06, and with a mean phonon of 54 meV the length √(ħ/2mω) is 6.5 Å. The polaron is bound by 295 meV, and its mass is 15. With the band's anisotropy, the coupling is taken to add to the polaron's mass as α = 6.63 would in a round band. By direction and band, the masses run from about 0.63 to 3.5 or more, so one mass stands for them only roughly. The polaron's mass is unsure, since at so strong a coupling it rises steeply with any error in α, and the carrier may trap itself. None of these numbers for the electrons counts as a value, since the crystal would distort.", "Holes, at a point near k = (0.2, 0, 1): the conductivity mass is 1.9, and α uses ⟨√m⟩² = 2.4. Summed over the polar modes, α is 6.16, and with a mean phonon of 53 meV the length √(ħ/2mω) is 5.4 Å. The polaron is bound by 370 meV, and its mass is 29. With the band's anisotropy, the coupling is taken to add to the polaron's mass as α = 7.10 would in a round band. By direction and band, the masses run from about 1.3 to 13 or more, so one mass stands for them only roughly. The polaron's binding and mass are unsure, since so strongly coupled a carrier may well trap itself and hop, which a large polaron's model doesn't describe. None of these numbers for the holes counts as a value, since the crystal would distort.", "The remaining notes are on the crystal's structure and ground state.", "The crystal lies 80 meV per atom above another structure of this formula, one from OQMD in space group C2/c."]}, "run_times": {"this_property": ["r²SCAN DFPT Γ-point phonons, permittivity and Born charges with their ground state (3 atoms, 245 k-points): 15 s on 4 vCPUs (AMD EPYC).", "r²SCAN single point with band energies, 4 runs (3 atoms, 245 k-points): from 1 s (bands at 50 k-points) to 2 s (bands at 91 k-points) on 4 vCPUs (AMD EPYC), summing to 5 s.", "Together these used 80 vCPU-seconds."]}}